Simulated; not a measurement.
{"formula": "V2Pd8Ge", "space_group": "Immm", "property": "plasma frequency and Fermi velocity", "method": {"name": "r²SCAN", "program": "The DFT code and BoltzTraP2 26.3.1", "known_error": "In our tests on 28 metals, its plasma frequencies missed the measured ones by 13% in the median and were mostly too high, most of all in the magnets Fe and FeSn, at 1.7 and 2.6 times the measured."}, "notes": ["BoltzTraP2 interpolated the bands from 748 irreducible k-points. The sums over the Fermi surface are at 300 K, without spin–orbit coupling. The plasma frequency is Drude's, unscreened. All electrons are taken to have one mean free path λ, which isn't calculated. Correlations that make electrons heavier are left out.", "These are the figures of the magnetic order that is given, and can change much with that order.", "The remaining notes are on the crystal's structure and ground state.", "r²SCAN can give a metal moments that are too large, or that the real one lacks, and can choose the wrong order."], "structure": {"cell": {"a": 4.419, "b": 5.637, "c": 13.328}, "sites": [["V", "4i", 0, 0, 0.1911], ["Pd", "4g", 0, 0.2416, 0], ["Pd", "4j", 0.5, 0, 0.3156], ["Pd", "8l", 0, 0.2643, 0.3606], ["Ge", "2c", 0.5, 0.5, 0]], "relaxed_in": "r²SCAN", "starting_structure": "a calculated one from the Alexandria database"}, "values": {"plasma_frequency_eV": 2.56, "rms_fermi_velocity_1e5_m_per_s": 2.36, "resistivity_times_mean_free_path_1e-16_ohm_m2": 20.2, "lowest_plasma_frequency_eV": 1.62, "highest_plasma_frequency_eV": 3.51, "resistivity_times_mean_free_path_along_best_axis_1e-16_ohm_m2": 13.0, "resistivity_times_mean_free_path_along_worst_axis_1e-16_ohm_m2": 41.5}, "ground_state": {"method": "r²SCAN", "program": "dft", "energy_above_hull_meV_per_atom": 62, "magnetic_order": "antiferromagnetic"}, "notes_on_the_results": {"notes": ["The plasma frequency is 3.51 eV along b, 2.17 along a and 1.62 along c, with a root mean square of 2.56. On their own k-mesh, these sums have 0.68 states per eV and atom at the Fermi level.", "The resistivity times λ is 13.0 × 10⁻¹⁶ Ω m² along b, 21.0 along a and 41.5 along c, with a harmonic mean of 20.2."]}, "run_times": {"this_property": ["r²SCAN single point with band energies, 14 runs (22 atoms, 270 k-points, spin-polarised): from 54 s (bands at 50 k-points) to 4.2 min (bands at 160 k-points) on 16 vCPUs, summing to 28 min.", "BoltzTraP2, band interpolation and Boltzmann transport, 4 runs (22 atoms): from 4 s (24 bands, 50 irreducible k-points) to 10 s (28 bands, 748 irreducible k-points) on 4 vCPUs (AMD EPYC), summing to 24 s.", "Together these used 7.4 vCPU-hours."]}}